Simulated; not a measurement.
{"formula": "Sr3ScV2O9", "space_group": "P-3m1", "property": "magnetic ground state among collinear orders", "method": {"name": "r²SCAN+U (U = 1 eV on V)", "program": "dft", "known_error": "On oxides and halides with a U in our tests, it told rightly whether a magnet has a net moment or is an antiferromagnet in 158 of 184, missed measured ordered moments by 0.3 μB on average, and gave an order to 10 of 11 that really have none. Its competing phases and elements may have used any of our builds. Put on one zero, their energies agreed within 0.13 meV per atom in nine of ten, but about one magnetic run in fifty ended in another state."}, "notes": ["The moments are spins alone, and a site's is that within a sphere whose radius is about 0.4 of its atom's shortest bond.", "A label such as O1 counts that element's sites, in the structure's order.", "The polarisation is averaged over about 0.1 eV.", "A U can give moments to a compound with one d electron that really has none, as it does the metal SrVO₃, and VO₂, whose ions really pair."], "caution": "Some of these results are doubtful; see the notes after them.", "values": {"magnetic_order": "ferromagnetic", "kind_of_order_is_decided_in_this_method": false, "net_moment_μB_per_formula_unit": 1.0, "magnetisation_T": 0.065, "site_moments_μB": {"V": 0.45, "O1": -0.04}, "spin_polarisation_at_fermi_level_percent": 100, "whole_band_gap_of_the_insulating_spin_eV": 2.13, "list_of_orders": [{"order": "parallel spins", "energy_meV_per_magnetic_atom": 0}, {"order": "spins opposed in none of the V–V pairs at 3.90 Å and 1/3 at 5.52 Å", "energy_meV_per_magnetic_atom": 11.0}, {"order": "spins opposed in 1/6 of the V–V pairs at 3.90 Å and 1/3 at 5.52 Å", "energy_meV_per_magnetic_atom": 16.4}, {"order": "spins opposed in 1/3 of the V–V pairs at 3.90 Å and 5/9 at 5.52 Å", "energy_meV_per_magnetic_atom": 25}, {"order": "spins opposed in all of the V–V pairs at 3.90 Å and none at 5.52 Å", "energy_meV_per_magnetic_atom": 63}]}, "structure": {"cell": {"a": 5.522, "c": 6.773}, "sites": [["Sr", "1a", 0, 0, 0], ["Sr", "2d", "1/3", "2/3", 0.3268], ["Sc", "1b", 0, 0, 0.5], ["V", "2d", "1/3", "2/3", 0.8337], ["O", "3e", 0.5, 0, 0], ["O", "6i", 0.174, 0.826, 0.6788]], "relaxed_in": "r²SCAN+U (U = 1 eV on V)", "starting_structure": "a calculated one from the Alexandria database"}, "ground_state": {"method": "r²SCAN+U", "program": "dft", "energy_above_hull_meV_per_atom": 50}, "notes_on_the_results": {"notes": ["By their coarse meshes of k-points, the list's energies can be several meV off.", "The magnetic order is undecided, since the lowest states are too close to rank with confidence. One of them has opposed spins and no net moment, and the values are for another. The pairs that O bridges at over 140° are V–O–V at 3.90 Å (180°).", "This is the lowest state found from ten collinear starts. The list's distances and energies, per V, are from rougher runs with fewer k-points, on the structure relaxed from parallel spins. With the two compared states relaxed and with the full k-points, the best other state (spins opposed in 1/6 of the pairs at 3.90 Å and 1/3 at 5.52 Å) lies 2.6 meV per V higher. The list leaves out further states, from +26 up.", "The electrons with a U may settle in several states, and this is the lowest that a search found in this cell.", "The ground state's Fermi level lies about 0.7 eV above a gap of about 0.9 eV, with 1 electron between them for every 15 atoms. It is a half-metal, with its gap in the minority spin.", "The crystal comes out as a metal with its U, which suits insulators: a U favours moments, and an order of charges or orbitals that would open a gap can be missed."]}}